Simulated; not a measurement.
{"formula": "CuFeSe2", "space_group": "P-42m", "property": "the gap and the moments in HISS, a hybrid with two range separations", "method": {"name": "a middle-range hybrid, starting from the crystal as relaxed in r²SCAN", "program": "dft", "run_in": "HISS", "in_general": "HISS has exact exchange only at middle range (Lucero et al., 2012). Spin–orbit coupling and zero-point motion are left out. Allowing for those, in our tests it usually beat HSE06 in main-group semiconductors above 1.5 eV (tetrahedral ones mostly within 0.3), copper and silver halides, and wide-gap ionic crystals, though there it stays too narrow. Narrower gaps were too wide, and transition-metal oxides' by up to 3 eV. The DFT code gives the levels and the moments, and our own scripts find the band edges among them.", "caveats": ["The authors of HISS fitted its three parameters partly to the band gaps of a small set of solids, and this crystal may have been among them.", "X-rays barely tell Cu from Fe. Here Fe is on two sites in equal numbers, as Mössbauer spectra show. The structure was published in P-42c, but lies within 0.1 Å of one in P-42m with half the cell."]}, "notes": ["The DFT code calculated the crystal as relaxed in r²SCAN, with no atom moved and in its magnetic order, in HISS, which has exact exchange only at middle range, on PBE: at most 36%, where two electrons are 0.8 Å apart, and none where they meet or are far apart."], "structure": {"cell": {"a": 5.54, "c": 5.595}, "sites": [["Cu", "2e", 0.5, 0, 0], ["Fe", "1a", 0, 0, 0], ["Fe", "1c", 0, 0, 0.5], ["Se", "4n", 0.2474, 0.2474, 0.2536]], "relaxed_in": "r²SCAN", "starting_structure": "a guess, made by exchanging Cu and Fe in an entry of the Crystallography Open Database"}, "values": {"band_gap_by_HISS_in_eV": 1.77, "excess_of_the_least_direct_gap_over_the_band_gap_by_HISS_in_eV": 0.06}, "notes_on_the_results": {"notes": ["Band gap (HISS): 1.77 eV, indirect. The least direct gap is 1.83 eV. That is in the zone of the magnetic cell, which is twice as large as the crystal's primitive cell and folds its bands. r²SCAN's own gap is 0.58 eV, and its least direct gap is 0.86 eV.", "Moments in HISS: Fe2 3.71 (3.29 before), Fe1 3.62 (3.18 before) μB, with a net moment of 0.00 μB per formula unit."]}, "run_times": {"this_calculation": ["HISS single point with band energies (16 atoms, 24 k-points, bands at 8 k-points, spin-polarised): 13 min on 16 vCPUs (Intel Xeon)."]}}